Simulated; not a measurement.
{"formula": "EuCu", "space_group": "Pnma", "property": "magnetic ground state among collinear orders", "method": {"name": "r²SCAN", "program": "dft", "known_error": "On compounds whose moments are Eu's in our tests, it told rightly whether a magnet has a net moment or is an antiferromagnet in 40 of 65, gave a net moment to 25 of the 51 antiferromagnets, and gave moments to all 6 that have no magnetic order."}, "notes": ["The moments are spins alone, and a site's is that within a sphere whose radius is about 0.4 of its atom's shortest bond.", "The polarisation is averaged over about 0.1 eV.", "Eu's filled 4f levels lie too high, and can add states of one spin at the Fermi level, so the polarisation may be far too large.", "r²SCAN puts Eu's filled 4f levels too high, which narrows the gap of a compound of divalent Eu or closes it, and its volume can be 5% too small.", "r²SCAN can choose the wrong magnetic order in a metal."], "caution": "Some of these results are doubtful; see the notes after them.", "structure": {"cell": {"a": 7.84, "b": 4.309, "c": 5.873}, "sites": [["Eu", "4c", 0.1784, 0.25, 0.1224], ["Cu", "4c", 0.0293, 0.25, 0.5994]], "relaxed_in": "r²SCAN", "starting_structure": "a calculated one from the Materials Project"}, "values": {"magnetic_order": "ferromagnetic", "kind_of_order_is_decided_in_this_method": true, "net_moment_μB_per_formula_unit": 7.36, "magnetisation_T": 1.73, "site_moments_μB": {"Eu": 6.86}, "spin_polarisation_at_fermi_level_percent": 28, "list_of_orders": [{"order": "parallel spins", "energy_meV_per_magnetic_atom": 0}, {"order": "spins opposed in 5/12 of the Eu–Eu pairs at 3.81 Å and 1/4 at 4.20 Å", "energy_meV_per_magnetic_atom": 18.9}, {"order": "spins opposed in 1/3 of the Eu–Eu pairs at 3.81 Å and half at 4.20 Å", "energy_meV_per_magnetic_atom": 22}, {"order": "spins opposed in 2/3 of the Eu–Eu pairs at 3.81 Å and all at 4.20 Å", "energy_meV_per_magnetic_atom": 24}, {"order": "spins opposed in all of the Eu–Eu pairs at 3.81 Å and none at 4.20 Å", "energy_meV_per_magnetic_atom": 57}]}, "ground_state": {"method": "r²SCAN", "program": "dft", "energy_above_hull_meV_per_atom": 0}, "notes_on_the_results": {"notes": ["By their coarse meshes of k-points, the list's energies can be several meV off.", "This is the lowest state found from 13 collinear starts. The list's distances and energies, per Eu, are from rougher runs with fewer k-points, on the structure relaxed from parallel spins. With the two compared states relaxed and with the full k-points, the best other state of short period lies 19.8 meV per Eu higher. An order that turns over less often, as with two layers up and two down, lies closer to parallel spins, at +18.7 meV per Eu with the full k-points, but isn't counted as the best other state. The list leaves out further states, from +32 up."]}}